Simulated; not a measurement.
{"material": "amorphous SiO₂/largely crystalline HfO₂ with an oxide layer of 75% Ce and 25% Sc", "family": "dipole layers between amorphous silica and largely crystalline hafnia", "design": {"dopant": "Ce", "codopant": "Sc", "share": 25}, "added_cations_1e14_per_cm2": {"Ce": 5.44, "Sc": 1.81}, "method": "Learned potentials made this structure. NEP89 quenched the two films, and PET-MAD relaxed them, and then, with every mass set to 25 u, melted the middle of the stack at 5000 K, held it at 3200 K for 4.5 ps, cooled it to 1400 K in 9 ps and then to 100 K, and relaxed it. r²SCAN at 500 eV (PAW, Γ point, dipole correction) then relaxed it for up to 12 steps, towards 0.12 eV/Å. Atoms tagged 0 stayed where the potentials put them, and those tagged 2 moved as one body. The undoped stacks' and crystalline oxides' values were calculated beforehand in the DFT code, with the same PAW files. A threshold shift is the vacuum step of a blank, which is the same stack with a layer of HfO₂, less this stack's.", "check_against_measurements": "This method missed its check: for six elements, differences between mean shifts were 0.32 V off, where 0.25 was allowed and predicting no change gives 0.44. That supports a large change's direction, and not its size. The other quantities are unchecked. No measured shift was compared for Ce. Measured with Sc alone, in other stacks: −0.05 V for a whole film of its oxide, with fixed charge taken out (Adachi et al., ECS Transactions 11(4), 157, 2007).", "limits": "There is no silicon channel, gate metal or fixed charge, and the layer was put at the interface by hand. The potentials have no explicit long-range electrostatics. PET-MAD's energies favour large dipoles more than r²SCAN's do, so it probably exaggerates differences between layers. The slab's free faces can set its gap. The melt's height is fixed by an assumed volume for each oxide, which the added thickness mostly repeats.", "note": "This is one small glass. Its step scatters from glass to glass by 0.6 to 1.2 V, depending on the layer, so only the mean of many is a prediction. A state's shares are as the DFT code divides it among the atoms, and another division would give other shares.", "zero_of_the_shifts": "The blank only adds HfO₂ to HfO₂, which should shift nothing, yet its vacuum step lies 0.26 ± 0.05 V from that of the stack with no layer, for an unknown cause. So the zero of these shifts is unsure by about that much, and those from the blank were mostly more negative than the measured ones.", "threshold_shift_of_all_cells_V": {"mean": -0.376, "standard_error": 0.057, "cells": 125, "mean_from_the_stack_with_no_layer": -0.111}, "r2SCAN": {"vacuum_step_hafnia_less_silica_eV": -1.258, "slab_gap_eV": 1.366, "highest_filled_state_shares": {"O": 0.95, "Si": 0.0, "Hf": 0.04, "Ce": 0.0, "Sc": 0.0}, "lowest_empty_state_shares": {"O": 0.04, "Si": 0.0, "Hf": 0.0, "Ce": 0.96, "Sc": 0.0}, "threshold_shift_V": -0.566, "largest_force_left_eV_per_angstrom": 0.117, "dopants": {"Ce": {"effective_coordination_number": 5.07, "oxygen_bond_angstrom": 2.222, "share_of_its_oxygens_on_Si": 0.33, "share_of_its_oxygens_on_Hf": 0.67}, "Sc": {"effective_coordination_number": 6.32, "oxygen_bond_angstrom": 2.149, "share_of_its_oxygens_on_Si": 0.0, "share_of_its_oxygens_on_Hf": 0.85}}, "Si_O_Si_bridges": 42, "oxygens_on_one_Si": 13, "O_O_bonds": 0}, "structure_from_the_learned_potentials": {"cell_angstrom": [10.5, 10.5, 29.0], "elements": "O Si O O O O O O Si Si O O O Si O O O Si O O Si O O O Si Si O Si Si Si Si O O O O O O Si Si O Si O Si O O O O O Si Si O O O Si O O O Si O O Si O Si O O Si Si O O O O O Hf O O O Hf O O O O O O O O O Hf O Hf O O O O O O O Hf O O O O O Hf O Hf O O O Hf O Hf Hf Hf O O O Hf O Hf Hf O O O Hf Hf O Hf O Hf O O Hf O O O Hf O Hf Hf Hf O Hf O O Ce Ce O Sc Ce O O O O O Ce O O O O O O O Sc Ce Ce O O", "tags": "11000011000111110101000110110001100010001001010111000100100101010110100021211122221122221212212211122111121222221212111121122122212211111212211111111111111111111111111", "positions_angstrom": [[9.074, 1.73, 12.908], [0.78, 1.146, 9.062], [7.84, 9.416, 5.469], [8.157, 5.403, 7.258], [1.144, 0.239, 5.716], [3.814, 4.537, 5.456], [7.151, 9.102, 10.208], [7.125, 0.949, 9.266], [5.002, 1.686, 5.991], [2.759, 5.348, 6.419], [5.724, 2.92, 5.245], [3.969, 9.314, 20.292], [4.871, 10.398, 9.98], [4.708, 1.244, 10.94], [9.862, 5.46, 16.431], [9.701, 8.466, 9.907], [7.448, 3.324, 8.766], [0.057, 4.009, 16.429], [1.737, 1.59, 7.838], [5.045, 10.079, 14.499], [8.158, 5.497, 5.63], [0.932, 2.723, 5.517], [3.029, 6.828, 5.837], [9.392, 4.734, 9.67], [8.686, 8.338, 13.658], [9.995, 9.21, 8.521], [1.793, 0.383, 10.047], [1.031, 4.098, 13.456], [6.322, 9.556, 6.035], [4.019, 7.942, 6.453], [8.679, 4.283, 8.308], [5.264, 5.574, 9.805], [1.089, 3.909, 17.734], [1.177, 5.092, 6.318], [6.14, 9.698, 7.653], [0.122, 8.522, 5.473], [0.898, 0.294, 12.294], [4.744, 5.787, 8.315], [5.435, 4.437, 5.7], [9.903, 0.354, 8.571], [6.397, 5.863, 10.959], [5.652, 0.36, 5.374], [0.051, 3.935, 6.095], [7.6, 6.632, 10.141], [9.838, 3.474, 7.49], [5.158, 2.525, 10.015], [8.956, 8.503, 7.509], [0.452, 2.269, 10.264], [10.238, 0.68, 13.319], [6.261, 2.257, 8.855], [4.578, 7.365, 7.889], [5.369, 8.294, 5.621], [9.338, 4.465, 5.142], [8.296, 8.01, 10.577], [8.583, 6.984, 5.23], [2.973, 9.179, 6.362], [0.629, 0.914, 14.682], [1.333, 9.26, 6.319], [5.412, 1.902, 7.536], [1.345, 2.786, 12.529], [9.041, 8.372, 5.887], [5.748, 6.865, 12.055], [1.845, 1.586, 6.218], [8.718, 7.895, 12.121], [5.596, 4.886, 7.262], [1.638, 1.486, 11.372], [6.293, 10.059, 9.237], [3.397, 1.702, 5.808], [5.807, 1.104, 12.129], [3.217, 5.222, 8.001], [0.969, 8.95, 7.876], [6.674, 5.241, 5.001], [6.418, 7.597, 23.573], [6.553, 0.256, 18.102], [10.374, 5.858, 23.946], [4.586, 6.708, 14.837], [7.85, 5.852, 18.849], [1.28, 8.366, 15.205], [2.316, 9.354, 23.993], [5.12, 9.346, 23.942], [2.634, 4.099, 22.169], [10.415, 4.11, 21.983], [3.415, 9.435, 16.469], [10.101, 4.659, 12.861], [2.316, 5.848, 23.987], [7.89, 0.6, 22.182], [6.416, 0.597, 23.569], [7.562, 9.35, 23.999], [0.112, 4.019, 19.878], [10.421, 0.601, 21.986], [6.736, 7.564, 18.308], [10.366, 2.361, 23.937], [2.64, 0.599, 22.178], [7.128, 8.713, 13.964], [5.171, 7.591, 21.984], [7.893, 7.604, 22.188], [10.377, 7.397, 16.424], [9.107, 4.224, 18.617], [9.245, 9.246, 20.275], [5.164, 4.096, 21.976], [2.31, 2.353, 23.988], [1.251, 5.784, 19.743], [7.917, 9.217, 18.672], [9.268, 7.392, 18.36], [5.226, 7.998, 13.589], [10.423, 7.615, 21.993], [3.959, 5.885, 20.29], [7.887, 4.105, 22.176], [3.754, 5.848, 22.46], [7.557, 2.35, 23.988], [9.005, 5.854, 22.472], [1.166, 4.102, 23.566], [2.603, 6.787, 14.641], [5.169, 0.593, 21.981], [1.291, 9.402, 20.064], [5.119, 5.842, 23.938], [2.702, 5.928, 18.33], [3.663, 1.58, 16.084], [0.134, 7.598, 19.877], [0.16, 0.635, 19.878], [5.115, 2.349, 23.935], [9.099, 9.139, 16.692], [3.285, 1.5, 11.65], [1.172, 7.604, 23.576], [1.167, 0.603, 23.571], [9.325, 2.336, 20.354], [3.756, 9.35, 22.465], [7.562, 5.847, 23.997], [9.0, 2.354, 22.463], [9.276, 5.929, 20.411], [10.372, 9.362, 23.957], [3.751, 2.35, 22.458], [4.027, 2.307, 20.249], [9.288, 9.9, 13.776], [1.301, 2.328, 19.822], [2.712, 9.302, 18.533], [6.525, 9.309, 20.173], [6.412, 4.098, 23.564], [5.367, 0.56, 19.912], [9.009, 9.354, 22.477], [2.641, 7.602, 22.181], [5.31, 7.554, 19.887], [1.263, 0.415, 17.911], [3.879, 7.578, 18.376], [2.817, 2.34, 18.056], [6.974, 0.615, 13.776], [3.253, 8.438, 13.416], [5.117, 0.293, 16.53], [9.052, 3.632, 11.436], [9.134, 0.566, 18.496], [4.032, 0.456, 18.378], [9.532, 2.708, 16.572], [0.851, 3.702, 15.036], [6.505, 5.883, 20.265], [2.694, 10.177, 14.691], [1.258, 7.832, 18.088], [7.078, 4.532, 11.588], [6.608, 4.312, 18.201], [6.508, 2.278, 19.933], [2.087, 5.325, 13.429], [9.364, 7.342, 14.658], [2.08, 6.091, 16.405], [5.208, 4.149, 19.879], [9.907, 0.505, 16.423], [7.78, 2.509, 18.321], [3.812, 4.24, 18.237], [7.073, 1.127, 15.698]]}, "structure_after_r2SCAN": {"cell_angstrom": [10.5, 10.5, 29.0], "elements": "O Si O O O O O O Si Si O O O Si O O O Si O O Si O O O Si Si O Si Si Si Si O O O O O O Si Si O Si O Si O O O O O Si Si O O O Si O O O Si O O Si O Si O O Si Si O O O O O Hf O O O Hf O O O O O O O O O Hf O Hf O O O O O O O Hf O O O O O Hf O Hf O O O Hf O Hf Hf Hf O O O Hf O Hf Hf O O O Hf Hf O Hf O Hf O O Hf O O O Hf O Hf Hf Hf O Hf O O Ce Ce O Sc Ce O O O O O Ce O O O O O O O Sc Ce Ce O O", "tags": "11000011000111110101000110110001100010001001010111000100100101010110100021211122221122221212212211122111121222221212111121122122212211111212211111111111111111111111111", "positions_angstrom": [[8.904, 1.52, 12.968], [0.785, 1.118, 9.061], [7.84, 9.416, 5.469], [8.157, 5.403, 7.258], [1.144, 0.239, 5.716], [3.814, 4.537, 5.456], [7.115, 9.072, 10.192], [7.11, 0.943, 9.287], [5.002, 1.686, 5.991], [2.759, 5.348, 6.419], [5.724, 2.92, 5.245], [3.594, 8.766, 20.266], [4.847, 10.382, 9.967], [4.656, 1.208, 10.94], [9.536, 4.963, 16.37], [9.674, 8.463, 9.905], [7.448, 3.324, 8.766], [-0.203, 3.539, 16.426], [1.737, 1.59, 7.838], [4.863, 9.804, 14.472], [8.158, 5.497, 5.63], [0.932, 2.723, 5.517], [3.029, 6.828, 5.837], [9.368, 4.686, 9.7], [8.529, 8.155, 13.704], [9.995, 9.21, 8.521], [1.719, 0.284, 10.064], [0.898, 3.865, 13.535], [6.322, 9.556, 6.035], [4.019, 7.942, 6.453], [8.679, 4.283, 8.308], [5.26, 5.548, 9.797], [0.802, 3.499, 17.761], [1.177, 5.092, 6.318], [6.14, 9.698, 7.653], [0.122, 8.522, 5.473], [0.727, 0.172, 12.293], [4.744, 5.787, 8.315], [5.435, 4.437, 5.7], [9.903, 0.354, 8.571], [6.385, 5.812, 10.955], [5.652, 0.36, 5.374], [0.051, 3.935, 6.095], [7.594, 6.6, 10.167], [9.838, 3.474, 7.49], [5.152, 2.495, 10.041], [8.956, 8.503, 7.509], [0.43, 2.208, 10.282], [10.087, 0.5, 13.377], [6.251, 2.253, 8.862], [4.578, 7.365, 7.889], [5.369, 8.294, 5.621], [9.338, 4.465, 5.142], [8.271, 7.998, 10.57], [8.583, 6.984, 5.23], [2.973, 9.179, 6.362], [0.488, 0.668, 14.735], [1.333, 9.26, 6.319], [5.412, 1.902, 7.536], [1.27, 2.599, 12.589], [9.041, 8.372, 5.887], [5.708, 6.748, 12.085], [1.845, 1.586, 6.218], [8.65, 7.924, 12.127], [5.596, 4.886, 7.262], [1.548, 1.366, 11.405], [6.275, 10.05, 9.233], [3.397, 1.702, 5.808], [5.718, 1.043, 12.176], [3.217, 5.222, 8.001], [0.969, 8.95, 7.876], [6.674, 5.241, 5.001], [5.999, 7.04, 23.553], [6.246, -0.315, 18.068], [9.955, 5.301, 23.926], [4.457, 6.459, 14.9], [7.482, 5.304, 18.794], [1.014, 8.098, 15.309], [1.897, 8.798, 23.973], [4.702, 8.789, 23.922], [2.216, 3.542, 22.149], [9.996, 3.553, 21.963], [3.253, 8.899, 16.431], [9.978, 4.415, 12.915], [1.898, 5.292, 23.967], [7.472, 0.043, 22.162], [5.998, 0.041, 23.549], [7.144, 8.794, 23.979], [-0.304, 3.495, 19.873], [10.002, 0.044, 21.966], [6.386, 7.027, 18.294], [9.948, 1.805, 23.917], [2.222, 0.042, 22.158], [6.976, 8.522, 14.029], [4.752, 7.034, 21.964], [7.474, 7.047, 22.168], [10.099, 6.886, 16.411], [8.764, 3.683, 18.533], [8.863, 8.708, 20.246], [4.745, 3.539, 21.956], [1.892, 1.797, 23.968], [0.858, 5.257, 19.776], [7.573, 8.672, 18.632], [8.93, 6.834, 18.311], [5.06, 7.765, 13.649], [10.004, 7.058, 21.973], [3.561, 5.339, 20.263], [7.468, 3.548, 22.156], [3.336, 5.292, 22.44], [7.139, 1.794, 23.968], [8.586, 5.297, 22.452], [0.748, 3.546, 23.546], [2.462, 6.555, 14.786], [4.751, 0.036, 21.961], [0.925, 8.887, 20.049], [4.701, 5.285, 23.918], [2.317, 5.365, 18.366], [3.29, 1.037, 16.058], [-0.241, 7.064, 19.87], [-0.229, 0.092, 19.895], [4.697, 1.792, 23.915], [8.802, 8.636, 16.681], [3.211, 1.43, 11.615], [0.754, 7.047, 23.556], [0.748, 0.046, 23.551], [8.913, 1.795, 20.323], [3.337, 8.793, 22.445], [7.144, 5.29, 23.977], [8.582, 1.798, 22.443], [8.868, 5.373, 20.376], [9.954, 8.805, 23.937], [3.332, 1.793, 22.438], [3.604, 1.763, 20.218], [9.148, 9.712, 13.927], [0.887, 1.795, 19.794], [2.401, 8.754, 18.522], [6.166, 8.762, 20.15], [5.994, 3.542, 23.544], [5.039, 0.007, 19.904], [8.59, 8.798, 22.457], [2.222, 7.045, 22.161], [4.947, 7.0, 19.868], [0.995, -0.119, 17.884], [3.519, 7.02, 18.364], [2.463, 1.809, 18.145], [6.773, 0.441, 13.861], [3.065, 8.136, 13.454], [4.831, -0.182, 16.54], [8.976, 3.489, 11.398], [8.824, 0.037, 18.439], [3.715, -0.063, 18.366], [9.365, 2.162, 16.534], [0.668, 3.35, 15.064], [6.122, 5.318, 20.213], [2.458, 9.874, 14.713], [0.907, 7.323, 18.119], [7.055, 4.456, 11.545], [6.26, 3.764, 18.138], [6.1, 1.74, 19.82], [1.931, 5.109, 13.571], [9.169, 7.028, 14.593], [1.735, 5.713, 16.414], [4.872, 3.595, 19.846], [9.777, -0.06, 16.44], [7.438, 1.962, 18.189], [3.468, 3.708, 18.232], [6.681, 0.934, 15.809]]}, "run_times": ["melt and quench of 2 cells with the learned potential PET-MAD, 64 runs (167 atoms): 2,553 to 7,236 s each on 4 vCPUs (AMD EPYC, Intel Xeon).", "r²SCAN relaxation, 128 runs (167 atoms): 514 to 8,829 s each on 16 vCPUs (AMD EPYC, Intel Xeon).", "HSE06 single point, 4 runs (167 atoms): 463 to 1,348 s each on 16 vCPUs (AMD EPYC, Intel Xeon)."]}